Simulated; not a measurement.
{"formula": "Mg3TaRh4", "space_group": "R-3m", "property": "electric field gradients and quadrupole couplings", "method": {"name": "r²SCAN", "program": "dft", "known_error": "In our tests on 74 crystals, 83 quadrupole couplings of various elements lay typically 10% from the measured ones, and within 25% four times in five, though small ones can be far off."}, "notes": ["The gradients are for atoms at rest. Vzz is the tensor's principal value of largest size. A coupling is the size of eQVzz/h, for the isotope's tabulated quadrupole moment Q (Stone, IAEA, INDC(NDS)-0833, 2021). A site's number counts its element's sites in the structure's order.", "Spin–orbit coupling is left out, which can move the gradients at and beside Ta. In our tests it moved some heavy elements' by next to nothing, and Bi's in Bi₂Se₃ by over half."], "caution": "Some of these results are doubtful; see the notes after them.", "structure": {"cell": {"a": 4.407, "c": 21.385}, "sites": [["Mg", "3a", 0, 0, 0], ["Mg", "6c", 0, 0, 0.2534], ["Ta", "3b", 0, 0, 0.5], ["Rh", "6c", 0, 0, 0.1277], ["Rh", "6c", 0, 0, 0.3789]], "relaxed_in": "r²SCAN", "starting_structure": "a guess, made by putting other elements into another crystal's structure, and relaxing or resizing it with learned potentials"}, "values": {"sites": {"Mg1": {"Vzz_1e21_V_per_m2": -0.02}, "Mg2": {"Vzz_1e21_V_per_m2": 0.1, "asymmetry": 0.0, "Vzz_axis": "along c (towards a neighbouring Rh)", "isotope": "25Mg", "quadrupole_coupling_size_MHz": 0.459, "highest_NQR_line_MHz": 0.138}, "Ta": {"Vzz_1e21_V_per_m2": -0.52, "asymmetry": 0.0, "isotope": "181Ta", "quadrupole_coupling_size_MHz": 39.6, "highest_NQR_line_MHz": 8.5}, "Rh1": {"Vzz_1e21_V_per_m2": -3.02, "asymmetry": 0.0}, "Rh2": {"Vzz_1e21_V_per_m2": 6.08, "asymmetry": 0.0}}}, "ground_state": {"method": "r²SCAN", "program": "dft", "energy_above_hull_meV_per_atom": 0, "magnetic_order": "none"}, "notes_on_the_results": {"notes": ["At Ta, Rh1 and Rh2, a coarser mesh of k-points may change the gradient by up to a quarter, or by 0.04 × 10²¹ V/m² where it is small.", "At Mg1 the asymmetry comes out as 0.00, with Vzz along c (towards a neighbouring Rh), and 25Mg's coupling and highest NQR line as 0.093 and 0.028 MHz. Only Vzz is given as a value, and it shows only that the gradient is near zero, since in a metal so small a one may be mostly the k-mesh's noise.", "The remaining notes are on the crystal's structure and ground state.", "Learned potentials relaxed some other structures of this formula and put them higher, and DFT didn't calculate them, so one may still be lower."]}, "run_times": {"this_property": ["r²SCAN single point with electric field gradients, 2 runs (8 atoms): 14 s (1,728 k-points) and 18 s (4,000 k-points) on 16 vCPUs (Intel Xeon)."]}}